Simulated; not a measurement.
{"series": "H₂ molecules in amorphous In–Ga oxide (In:Ga = 2:1)", "what_changes": "the site", "about": "These values are gathered from the members' own records, and the series may have further members that aren't given here. A pair of members is compared in the methods that have both. The methods disagree on it if two put it in opposite orders, each by more than any stated margin, and it's otherwise too close to tell if one is within that margin. Signs are counted likewise. A percentage is null where the mean size is within the margin. Agreement between methods doesn't show that they're right.", "quantities": [{"quantity": "the formation energy at charge 0, where H₂ stays whole, in eV"}, {"quantity": "the barrier of the lowest hop found at charge 0 (from H₂ to one H on metal and a hydroxyl), in eV", "methods_and_checks": ["Plane-wave PAW DFT, in periodic amorphous cells of about 72 metal atoms that a learned potential quenched and r²SCAN relaxed. r²SCAN found the structures, and the hybrids are single points there. DD-PBE0 has 1/ε∞ of exact exchange, and HISS is a double range-separated hybrid. \"HSE06, relaxed\" is no single point, but has each structure converged again in HSE06. At each charge DFT relaxed starting structures about the site, and for a full shell that stayed there a learned potential proposed more. The lowest form at the site was taken, which needn't be the lowest in the cell. Where hops were searched, it then settled, step by step, into any lower minimum that it reaches with its electrons kept, either over less than 0.2 eV or, if that minimum is no hop away, by a way no higher than its lowest hop. Values are for the settled form unless they say otherwise. Only intact H₂ was searched, and a split pair may lie lower. Its turning is treated as a harmonic vibration, which is crude in a wide void. A hop moves an O or H by over 1.5 Å to another site, or changes what an H is bonded to. It keeps any trapped electrons at every minimum and saddle on its way, and in r²SCAN has a barrier back of at least 0.15 eV. Its barrier is r²SCAN's highest saddle over the start, with no zero-point energy or correction for images. Where it has several, those within 0.1 eV of that one were tested too, and some lower ones, as where its prefactor is large. Its rate adds the waiting time over any of them that lengthens the wait by a quarter or more in some method. An untested one may still be the slowest. A rate is along that one way, and counts no time in any minimum but the start. A hop's end may fall further. A single hop may be undone, so these aren't the activation energies of diffusion. A hop is a site's lowest of its sort in r²SCAN, even where the defect would sooner ionise. A site has no value where none of that sort was converged, and may have none where its search suggests a lower one, so those that have one needn't be typical. Nor has it one in a method in which the hop is shallow, with a filled level at its start or a counted saddle over the conduction edge or within 0.3 eV of it. Against the RPA at the same structures, 36 barriers of defects with H were on average 12% lower in r²SCAN, and 7 to 8% in HSE06 and DD-PBE0, while HISS's scattered by 12%. For 24 of bare vacancies, the root mean square difference was 5% in HSE06 and DD-PBE0, 10% in r²SCAN and 14% in HISS. Converged again in cells eight times as large, in r²SCAN at the lower cutoff, 61 barriers moved by 0.10 eV (root mean square; 12% of their mean), and most where the defect rearranges the film widely. Nine more had saddles whose filled level lay over r²SCAN's conduction edge or within 0.3 eV of it, and at least four of those ionised. Even with their electrons kept at the defect, the nine fell by 25% on average (17% in HSE06 at those structures), and two by over 75%. We found no measured barrier or rate that is known to be this defect's, so these values are unchecked. Models of films' anneals and transistors' drift that were built on like calculations have missed their tests against measurements."], "members": [{"member": "cell 1, site 98", "r²SCAN": 0.41}, {"member": "cell 2, site 76", "r²SCAN": 0.74}, {"member": "cell 3, site 142", "r²SCAN": 0.5}, {"member": "cell 5, site 177", "r²SCAN": 0.82}, {"member": "cell 7, site 140", "r²SCAN": 0.66}, {"member": "cell 8, site 120", "r²SCAN": 1.17}], "agreement": {"margin": 0.05, "all methods": {"on_each_member's_sign": {"agree": 6, "disagree": 0}, "on_each_pair's_order": {"agree": 12, "disagree": 1, "too_close_to_tell": 2}}}}, {"quantity": "the barrier of the lowest hop found at charge 0 (H₂ moves to another place), in eV", "methods_and_checks": ["Plane-wave PAW DFT, in periodic amorphous cells of about 72 metal atoms that a learned potential quenched and r²SCAN relaxed. r²SCAN found the structures, and the hybrids are single points there. DD-PBE0 has 1/ε∞ of exact exchange, and HISS is a double range-separated hybrid. \"HSE06, relaxed\" is no single point, but has each structure converged again in HSE06. At each charge DFT relaxed starting structures about the site, and for a full shell that stayed there a learned potential proposed more. The lowest form at the site was taken, which needn't be the lowest in the cell. Where hops were searched, it then settled, step by step, into any lower minimum that it reaches with its electrons kept, either over less than 0.2 eV or, if that minimum is no hop away, by a way no higher than its lowest hop. Values are for the settled form unless they say otherwise. Only intact H₂ was searched, and a split pair may lie lower. Its turning is treated as a harmonic vibration, which is crude in a wide void. A hop moves an O or H by over 1.5 Å to another site, or changes what an H is bonded to. It keeps any trapped electrons at every minimum and saddle on its way, and in r²SCAN has a barrier back of at least 0.15 eV. Its barrier is r²SCAN's highest saddle over the start, with no zero-point energy or correction for images. Where it has several, those within 0.1 eV of that one were tested too, and some lower ones, as where its prefactor is large. Its rate adds the waiting time over any of them that lengthens the wait by a quarter or more in some method. An untested one may still be the slowest. A rate is along that one way, and counts no time in any minimum but the start. A hop's end may fall further. A single hop may be undone, so these aren't the activation energies of diffusion. A hop is a site's lowest of its sort in r²SCAN, even where the defect would sooner ionise. A site has no value where none of that sort was converged, and may have none where its search suggests a lower one, so those that have one needn't be typical. Nor has it one in a method in which the hop is shallow, with a filled level at its start or a counted saddle over the conduction edge or within 0.3 eV of it. Against the RPA at the same structures, 36 barriers of defects with H were on average 12% lower in r²SCAN, and 7 to 8% in HSE06 and DD-PBE0, while HISS's scattered by 12%. For 24 of bare vacancies, the root mean square difference was 5% in HSE06 and DD-PBE0, 10% in r²SCAN and 14% in HISS. Converged again in cells eight times as large, in r²SCAN at the lower cutoff, 61 barriers moved by 0.10 eV (root mean square; 12% of their mean), and most where the defect rearranges the film widely. Nine more had saddles whose filled level lay over r²SCAN's conduction edge or within 0.3 eV of it, and at least four of those ionised. Even with their electrons kept at the defect, the nine fell by 25% on average (17% in HSE06 at those structures), and two by over 75%. We found no measured barrier or rate that is known to be this defect's, so these values are unchecked. Models of films' anneals and transistors' drift that were built on like calculations have missed their tests against measurements."], "members": [{"member": "cell 1, site 98", "r²SCAN": 0.89}, {"member": "cell 2, site 76", "r²SCAN": 1.0}, {"member": "cell 3, site 142", "r²SCAN": 1.02}, {"member": "cell 5, site 177", "r²SCAN": 1.84}, {"member": "cell 7, site 140", "r²SCAN": 1.37}, {"member": "cell 8, site 120", "r²SCAN": 1.41}], "agreement": {"margin": 0.05, "all methods": {"on_each_member's_sign": {"agree": 6, "disagree": 0}, "on_each_pair's_order": {"agree": 11, "disagree": 0, "too_close_to_tell": 4}}}}, {"quantity": "the formation energy at charge 0, where H₂ splits as it settles, in eV"}, {"quantity": "the barrier of the lowest hop found at charge 0 (from one H on metal and a hydroxyl to H₂), in eV", "methods_and_checks": ["Plane-wave PAW DFT, in periodic amorphous cells of about 72 metal atoms that a learned potential quenched and r²SCAN relaxed. r²SCAN found the structures, and the hybrids are single points there. DD-PBE0 has 1/ε∞ of exact exchange, and HISS is a double range-separated hybrid. \"HSE06, relaxed\" is no single point, but has each structure converged again in HSE06. At each charge DFT relaxed starting structures about the site, and for a full shell that stayed there a learned potential proposed more. The lowest form at the site was taken, which needn't be the lowest in the cell. Where hops were searched, it then settled, step by step, into any lower minimum that it reaches with its electrons kept, either over less than 0.2 eV or, if that minimum is no hop away, by a way no higher than its lowest hop. Values are for the settled form unless they say otherwise. Only intact H₂ was searched, and a split pair may lie lower. Its turning is treated as a harmonic vibration, which is crude in a wide void. A hop moves an O or H by over 1.5 Å to another site, or changes what an H is bonded to. It keeps any trapped electrons at every minimum and saddle on its way, and in r²SCAN has a barrier back of at least 0.15 eV. Its barrier is r²SCAN's highest saddle over the start, with no zero-point energy or correction for images. Where it has several, those within 0.1 eV of that one were tested too, and some lower ones, as where its prefactor is large. Its rate adds the waiting time over any of them that lengthens the wait by a quarter or more in some method. An untested one may still be the slowest. A rate is along that one way, and counts no time in any minimum but the start. A hop's end may fall further. A single hop may be undone, so these aren't the activation energies of diffusion. A hop is a site's lowest of its sort in r²SCAN, even where the defect would sooner ionise. A site has no value where none of that sort was converged, and may have none where its search suggests a lower one, so those that have one needn't be typical. Nor has it one in a method in which the hop is shallow, with a filled level at its start or a counted saddle over the conduction edge or within 0.3 eV of it. Against the RPA at the same structures, 36 barriers of defects with H were on average 12% lower in r²SCAN, and 7 to 8% in HSE06 and DD-PBE0, while HISS's scattered by 12%. For 24 of bare vacancies, the root mean square difference was 5% in HSE06 and DD-PBE0, 10% in r²SCAN and 14% in HISS. Converged again in cells eight times as large, in r²SCAN at the lower cutoff, 61 barriers moved by 0.10 eV (root mean square; 12% of their mean), and most where the defect rearranges the film widely. Nine more had saddles whose filled level lay over r²SCAN's conduction edge or within 0.3 eV of it, and at least four of those ionised. Even with their electrons kept at the defect, the nine fell by 25% on average (17% in HSE06 at those structures), and two by over 75%. We found no measured barrier or rate that is known to be this defect's, so these values are unchecked. Models of films' anneals and transistors' drift that were built on like calculations have missed their tests against measurements."], "members": [{"member": "cell 4, site 137", "r²SCAN": 2.05}, {"member": "cell 6, site 177", "r²SCAN": 0.49}], "agreement": {"margin": 0.05, "all methods": {"on_each_member's_sign": {"agree": 2, "disagree": 0}, "on_each_pair's_order": {"agree": 1, "disagree": 0}}}}]}